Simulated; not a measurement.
{"formula": "KNaTlF5", "space_group": "C2/c", "property": "refractive index and optical absorption", "method": {"name": "r²SCAN by independent particles, moved to HSE06's gap, without excitons, local fields, phonons or spin–orbit coupling", "program": "dft", "known_error": "In our tests on 54 crystals with direct gaps over 1.2 eV, it missed the refractive index measured below the gap by 3% on average, while Abbe numbers were about a quarter too high, and absorption near the edge was often only half the measured."}, "notes": ["If p, d or f levels of Tl form a band edge, spin–orbit coupling mixes them, which can brighten a weak or forbidden transition, though not one that parity forbids, and can shrink the spread between polarisations.", "The onsets rest on HSE06's gap, which is too narrow in such halides, and leave out excitons, which lower a real edge and so take back part of that error. In our tests on five, that gap lay from 1.5 eV under the measured edge of absorption to 0.3 above it.", "The remaining notes are on the crystal's structure and ground state.", "The gap of a halide in r²SCAN is typically 25 to 35% too narrow, by our tests."], "structure": {"cell": {"a": 7.053, "b": 10.54, "c": 8.089, "beta": 108.96}, "sites": [["K", "4e", 0, 0.3419, 0.25], ["Na", "4e", 0, 0.6787, 0.25], ["Tl", "4a", 0, 0, 0], ["F", "4e", 0, 0.0876, 0.25], ["F", "8f", 0.1064, 0.184, 0.6026], ["F", "8f", 0.191, 0.449, 0.945]], "relaxed_in": "r²SCAN", "starting_structure": "a calculated one from the Alexandria database"}, "values": {"refractive_index_at_long_wavelengths": 1.44, "electronic_permittivity": 2.08, "refractive_index_at_589_nm": 1.46, "refractive_index_at_589_nm_by_polarisation": {"at 5° from c": 1.44, "along b": 1.46, "nearly perpendicular to the bc plane": 1.47}, "birefringence_at_long_wavelengths": 0.029, "birefringence_at_589_nm": 0.031, "abbe_number": 48, "onset_of_direct_absorption_at_1_per_μm_eV": 5.81, "onset_above_band_gap_eV": 0.65, "onset_of_direct_absorption_at_10_per_μm_eV": 6.22, "direct_absorption_at_589_nm_per_μm": 0, "efficiency_of_an_ideal_solar_cell_0.5_μm_thick_by_direct_absorption_percent": 0.0}, "ground_state": {"method": "r²SCAN", "program": "dft", "energy_above_hull_meV_per_atom": 54, "magnetic_order": "none"}, "notes_on_the_results": {"notes": ["Every transition is moved up by 1.25 eV, which makes the least direct gap 5.26 eV, as in HSE06. The band gap in HSE06 is 5.16 eV, and without phonons nothing is absorbed between the two.", "The transition across r²SCAN's least direct gap, at Γ, is forbidden or nearly so: its Kane energy 2|p|²/m is under 0.01 eV. The first transition at that point whose mean Kane energy is 1 eV or more lies 0.76 eV higher.", "Direct absorption that is under 1 per μm, but can still matter in a thick piece, begins at the least direct gap of 5.26 eV.", "Some polarisation reaches 1 per μm at 5.78 eV, and at 5.95 eV all of them do, a spread of 0.17 eV. The first polarisation lies at 29° from a and the last at 47° from a, 76° apart.", "Up to 12 eV, the mean ε₂, smoothed by 0.1 eV, has peaks of 1.4 at 7.0 eV and 1.4 at 8.1 eV."]}, "run_times": {"this_property": ["HSE06 single point with band energies (16 atoms, 3×3×3 k-mesh, bands at 5 k-points): 22 s on 16 vCPUs (Intel Xeon).", "r²SCAN single point with independent-particle optics (16 atoms, 63 k-points, 123 bands, k·p interpolation between the k-points): 63 s on 4 vCPUs (Intel Xeon).", "r²SCAN single point with independent-particle optics (16 atoms, 63 k-points, 1 k-point for the optics, 31 empty bands): 21 s on 4 vCPUs (Intel Xeon).", "Together these used 11 vCPU-minutes."]}}